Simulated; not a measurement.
{"formula": "RbOsSbO6", "space_group": "Imma", "property": "altermagnetism and spin splitting", "method": {"name": "r²SCAN", "program": "The DFT code and BoltzTraP2 26.3.1", "known_error": "Its classing of a given order agreed with a second analysis for all 137 antiferromagnets in our tests, and r²SCAN overstated the largest splitting by 40% in the one metal that we set against photoemission (Yang et al., arXiv:2405.12575)."}, "notes": ["These values belong to the calculated collinear order, which may well not be the real one, and another order would have others.", "The remaining notes are on the crystal's structure and ground state.", "Without a U, r²SCAN can turn an insulating oxide or halide with moments into a metal.", "The magnetic orders were compared without spin–orbit coupling, which is strong on Os, and can change which is lowest.", "r²SCAN can give a metal moments that are too large, or that the real one lacks, and can choose the wrong order."], "structure": {"cell": {"a": 7.189, "b": 7.228, "c": 10.192}, "sites": [["Rb", "4e", 0, 0.25, 0.6337], ["Os", "4a", 0, 0, 0], ["Sb", "4c", 0.25, 0.25, 0.25], ["O", "4e", 0, 0.25, 0.3271], ["O", "4e", 0, 0.25, 0.9465], ["O", "16j", 0.1877, 0.0456, 0.1272]], "relaxed_in": "r²SCAN", "starting_structure": "a calculated one from the Alexandria database"}, "values": {"is_altermagnet": true, "largest_spin_moment_within_a_sphere_μB": 0.73, "wave_type": "d", "mean_splitting_in_the_top_1_eV_of_filled_states_eV": 0.03, "mean_splitting_in_the_bottom_1_eV_of_empty_states_eV": 0.07, "largest_splitting_in_those_filled_states_eV": 0.204, "largest_spin_polarisation_of_a_current_percent": 62, "is_clearly_below_other_sorts_of_order": false, "best_other_order_less_best_altermagnet_meV_per_magnetic_atom": null}, "ground_state": {"method": "r²SCAN", "program": "dft", "energy_above_hull_meV_per_atom": 23, "magnetic_order": "antiferromagnetic"}, "notes_on_the_results": {"notes": ["In the calculated order, spins are opposed in all of the Os–Os pairs at 3.61 Å. The real crystal's pattern can be another.", "It is an altermagnet, of d-wave type. No translation or inversion takes one spin's atoms to the other's, but a twofold rotation does. So the two spins' bands are split, with a sign that changes across two surfaces through Γ. Of the orders that were searched, the best that isn't an altermagnet came out no higher than it. That compares the best order of each sort on the structure and k-points of the search's rougher runs, and so leaves out what each gains by relaxing. An order that alternates from cell to cell is no altermagnet. For each of the 4 distinct ways to double the cell, the one that is most like this order was also run, with no atom moved from this order's own relaxed structure. The lowest of those, which alternates across the (101) planes, lies within 4 meV per Os of it, which is too close to rank.", "The splittings leave out spin–orbit coupling, and are between each band and the same band of the other spin at its k-point. A mean splitting is over a mesh of 251 k-points that is skewed to keep off the planes where symmetry allows no splitting. The largest splitting found in the top 1 eV of the filled states is 0.20 eV, between −0.27 and −0.06 eV from the Fermi level, at the zone-boundary point k = (0, 0.5, 0.5). Bands are paired in order of energy, which understates a splitting where they cross. By BoltzTraP2, at 300 K and with one relaxation time for both spins, a current is polarised by up to 62%, one way roughly along [0 1 1] and the other way roughly along [0 1 −1]. Here k is in the reciprocal axes of the conventional cell. Spin–orbit coupling can quench or turn the moments of Os, so the real order is unsure.", "The remaining notes are on the crystal's structure and ground state.", "Against the structure on which the magnetic orders were first compared, the lowest one's relaxation shifts atoms by up to 0.09 Å.", "Spin–orbit coupling takes the ground state's density of states at the Fermi level from 0.09 to 0.18 per eV per atom."]}, "run_times": {"this_property": ["r²SCAN single point with band energies (18 atoms, 7×7×7 k-mesh, bands at 125 k-points, spin-polarised): 82 s on 16 vCPUs (Intel Xeon).", "BoltzTraP2, band interpolation and Boltzmann transport for one spin (18 atoms, 3 bands, 365 irreducible k-points): 2 s on 16 vCPUs (Intel Xeon).", "r²SCAN single point, 5 runs (spin-polarised): from 31 s (18 atoms, 192 k-points) to 2.5 min (36 atoms, 96 k-points) on 16 vCPUs (Intel Xeon), summing to 6.4 min.", "Together these used 2.1 vCPU-hours."]}}